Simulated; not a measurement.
{"fragment": "Mo(NH3)P(PF3)2", "formula": "MoP3H3NF6", "face": "β-Mo₂N(001)", "about": "Part of a network of reactions for the thermal atomic layer deposition of Mo2N on itself. The slab was cut from the crystal at rev-vdW-DF2's lattice (a = 4.244, c = 7.987 Å), and is 10.3 Å thick, with its lowest 67% of atoms held and Mo and N outermost. In rev-vdW-DF2 it had the lowest surface energy of 12 endings with the film's own formula, of 8 low-index faces that aren't polar, each in its smallest cell. In rev-vdW-DF2's tests of this slab with Cl, CO and an adatom, a finer k-mesh than the energies' moved an energy of adsorption by up to 0.03 eV (1.3%), a wider cell (where the site was the same) by 0.01 eV (0.4%), and more held layers by 0.01 eV (0.6%), where the percentages are of those energies' mean size. In rev-vdW-DF2 3.5% of the bulk crystal's phonon modes are imaginary, down to 125i cm⁻¹, so it may distort, though this slab didn't. By that functional's static energies this ending would take up more N wherever the film is stable, so a lone fragment here binds to a face that would probably be partly covered. Vibrations are taken on a rigid slab, so by the reduced mass the stretch of a bond to one of its N, other than H's, can be a quarter or more too low. The film is taken to be this form of the crystal, though it may grow in another, or be amorphous.", "method": "Plane-wave PAW DFT. rev-vdW-DF2 made the structures and vibrations, from starts that learned potentials proposed, and r²SCAN+rVV10, optB88-vdW and RPBE are single points on those structures. optB88-vdW is close kin to rev-vdW-DF2, so their agreement shows little, and RPBE has no dispersion, so it binds large fragments too weakly. A star marks what is adsorbed. Each fragment is alone in its cell on a clean face, where a film that grows is crowded and rough. Energies are electronic, with no zero-point energy unless they say so. The slab is Mo108N54, with its lowest 108 atoms held, in a cell of 1.62 nm² by 27.5 Å, with a dipole correction. Its k-mesh is 2×2 shifted for structures and 2×2 shifted for energies, which are extrapolated from a Gaussian smearing of 0.2 eV. Each energy had a search for lower electronic states. rev-vdW-DF2's also tested for a magnet, and the other methods have spin only where it found one. Free molecules and solids were relaxed in rev-vdW-DF2 too, in cells and meshes of their own, and each method has one cutoff for them and the slab. Atoms count as bonded within 1.22 times the sum of their covalent radii plus 0.1 Å, and hollows of different stacking aren't told apart. Wavenumbers are with the slab held still, so by the reduced mass the stretch of a bond to one of its atoms is too low, by up to about half where that atom is much the lighter.", "search": "The learned potential PET-MAD relaxed 112 starts, which were made by docking it at random sites. It then tried 96 changes to the lowest. Another learned potential relaxed 144 more starts. DFT relaxed 4 of the proposed structures.", "known_errors": ["Against 9 binding energies of H, O and small molecules on Ru, Rh and Ir, derived from measurements, the mean absolute error was 0.33 eV (29% of the mean size) in rev-vdW-DF2, 0.49 (43%) in r²SCAN+rVV10, 0.33 (29%) in optB88-vdW and 0.29 (25%) in RPBE. In rev-vdW-DF2, all of them were too strong. RPBE's error is mostly that of NH₃ and two alkanes, which it binds too weakly or not at all. In rev-vdW-DF2, 7 differences between them of over 0.2 eV (0.61 on average) were 25% off, and 100% had the right sign. So rev-vdW-DF2 missed our pass mark (0.2 eV and 25%, with differences under 50% off and 85% right in sign). Trends between faces are barely tested. No measured case had a halogen, a precursor or a large ligand, or was on Mo or a compound.", "In all 26 whole reactions that were checked against tabulated enthalpies (of metal halides, carbonyls and RuO₄), all four methods put the way from the gaseous precursor to the film too far uphill, by a mean 1.6 to 1.9 eV a molecule (47% to 57% of the mean size). Their spread doesn't show this error, and how it's shared among the steps is unknown.", "A random 75 early fragments were searched again, about three times as hard and from another seed. In rev-vdW-DF2 that found a state over 0.1 eV lower (3% of a mean formation energy) in 6 of them, by at most 0.8 eV. The larger ones among them had had about 50 to 65 starts on PET-MAD, where later ones have 112."], "first_starts_that_became_something_else_on_PET-MAD": {"Mo(NH3)(PF2)P(PF3)* + F*": 18, "Mo(NH3)(PF)P(PF3)* + 2 F*": 6, "Mo(NH3)(PF2)PF(PF3)*": 6, "Mo(NH3)P(PF3)* + PF* + 2 F*": 5, "others": 42}, "formation_energy_eV": {"reaction": "Mo(solid) + 6 HF(g) + 3 PH3(g) + NH3(g) → Mo(NH3)P(PF3)2* + 7.5 H2(g)", "rev-vdW-DF2": -8.14, "r²SCAN+rVV10": -9.04, "optB88-vdW": -8.47, "RPBE": -5.05, "range": "3.99 eV, 52% of their mean size (0.90 eV without RPBE)", "signs": "agree"}, "in_rev-vdW-DF2": {"bonded": "Mo to 4 Mo and 1 N; F to 1 Mo; P to 4 Mo", "bonds_to_the_slab_Å": {"Mo1–N(s)": [2.07], "Mo1–Mo(s)": [2.79, 2.94, 3.08, 3.28], "F8–Mo(s)": [2.4], "P14–Mo(s)": [2.51, 2.52, 2.56, 2.71]}, "own_bonds_Å": {"Mo1–P3": 2.33, "F2–P3": 1.63, "P3–F4": 1.6, "P3–F5": 1.65, "Mo1–P7": 2.27, "F6–P7": 1.61, "P7–F8": 1.69, "P7–F9": 1.62, "Mo1–N10": 2.28, "Mo1–P14": 2.63}, "bader_charge_e": -0.98, "bader_charges_e": {"Mo1": 0.78, "F2": -0.8, "P3": 1.89, "F4": -0.81, "F5": -0.83, "F6": -0.81, "P7": 1.92, "F8": -0.81, "F9": -0.79, "N10": -1.04, "P14": -0.85}, "work_function_eV": {"clean": 4.16, "with_it": 4.12}, "d_band_centre_of_the_bonded_atoms_when_clean_eV": -0.32, "largest_move_of_a_slab_atom_Å": 0.25, "wavenumbers_cm-1": "35 39 51 52 68 79 87 101 106 120 162 183 196 208 210 230 244 265 270 278 299 337 346 348 360 386 480 488 537 617 619 647 708 725 734 768 1203 1585 1611 3348 3449 3455", "poses_and_their_eV_above_it_on_the_structures_mesh": [["Mo to 4 Mo and 1 N; F to 1 Mo; P to 4 Mo", 0.0], ["Mo to 4 Mo and 1 N; P to 4 Mo", 0.12]], "structure_Å": "Mo1 0.00 0.00 1.78; F2 -1.02 2.08 4.14; P3 -1.36 1.70 2.59; F4 -2.93 1.55 2.84; F5 -1.49 3.30 2.20; F6 -3.11 -1.29 2.55; P7 -1.52 -1.50 2.54; F8 -1.70 -3.10 2.02; F9 -1.45 -1.98 4.08; N10 1.07 0.17 3.79; H11 0.71 -0.52 4.45; H12 2.06 -0.03 3.64; H13 0.98 1.09 4.23; P14 1.99 -1.64 1.27; Mo(s) 0.10 -1.74 -0.40; Mo(s) 0.11 2.50 -0.34; N(s) 0.07 0.42 -0.25; Mo(s) -2.11 0.38 -0.23; Mo(s) 2.32 0.36 -0.21; Mo(s) -2.07 -3.79 -0.25; Mo(s) 4.22 -1.72 -0.26; Mo(s) 2.21 -3.71 -0.23"}, "run_times": ["a search for a fragment's poses with the learned potential PET-MAD (176 atoms): 3,903 s on 16 vCPUs (Intel Xeon).", "relaxations with a learned potential, and not DFT (176 atoms): 78 s on one shared H100.", "rev-vdW-DF2 relaxation of a slab, 5 runs (162 to 176 atoms): 446 to 1,259 s each on 16 vCPUs (AMD EPYC, Intel Xeon).", "rev-vdW-DF2 single point on a slab, with a search for lower electronic states, 3 runs (162 to 176 atoms): 73 to 807 s each on 16 vCPUs (AMD EPYC, Intel Xeon).", "r²SCAN+rVV10 single point on a slab, with a search for lower electronic states, 2 runs (162 to 176 atoms): 229 to 525 s each on 16 vCPUs (AMD EPYC, Intel Xeon).", "optB88-vdW single point on a slab, with a search for lower electronic states, 2 runs (162 to 176 atoms): 88 to 155 s each on 16 vCPUs (AMD EPYC, Intel Xeon).", "RPBE single point on a slab, with a search for lower electronic states, 2 runs (162 to 176 atoms): 68 to 89 s each on 16 vCPUs (AMD EPYC).", "rev-vdW-DF2 force constants of an adsorbate by finite differences in the DFT code, 3 runs (176 atoms): 2,769 to 3,737 s each on 16 vCPUs (Intel Xeon)."]}